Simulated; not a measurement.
{"formula": "Zn7P10", "space_group": "Fdd2", "property": "point defect", "of": {"defect": "interstitial H"}, "method": {"name": "r²SCAN supercell at one k-point, searched from several starting structures in PBEsol, corrected for its size, and set against HSE06's band edges", "program": "VASP 6.6.1, with our DFT code for the band edges and the permittivity, and pydefect 0.10.1 for the correction"}, "notes": ["Charges from +1 to −1 were calculated, in a supercell of 102 atoms whose images lie 12.6 Å apart. There, at one mean-value k-point, away from Γ, VASP relaxed 13 defect structures with PBEsol, and then, with r²SCAN, the best at each charge that the defect held. A relaxation stops, often at its first step in the second functional, once it is predicted to gain under 4 meV more in the first or 8 meV in the second, and that gain is counted. One that runs out of steps may have up to 50 meV left. The size correction (after Kumagai and Oba) uses a static permittivity of 18 to 20 by axis.", "H₂ is taken as no richer than at 1000 K and 1 bar, and all else is at 0 K.", "Only its likeliest places were calculated, so a lower one may have been missed. Only the nearest neighbours are listed, so longer bonds may be left out.", "The remaining notes are on the crystal's structure and ground state.", "The gap in r²SCAN is typically 20 to 30% too narrow, by our tests."], "values": {"host_band_gap_eV": 2.12, "stable_charges": [1, -1], "transition_levels": [{"charges": "+1/-1", "above_valence_band_eV": 1.54, "below_conduction_band_eV": 0.57}], "formation_energy_with_fermi_level_at_valence_band_top_eV": {"+1": 0.1, "-1": 3.19}, "formation_energy_with_fermi_level_in_mid_gap_eV": 1.16, "growth_for_these_energies": {"favours_the_defect": "most", "chemical_potentials_from_elements_at_0_K_eV": {"H": -0.71}, "in_equilibrium_with": ["H₂ gas at 1000 K and 1 bar"]}}, "structure": {"cell": {"a": 21.507, "b": 26.074, "c": 4.36}, "sites": [["Zn", "8a", 0, 0, 0], ["Zn", "16b", 0.0002, 0.2019, 0.4709], ["Zn", "16b", 0.1117, 0.2896, 0.6666], ["Zn", "16b", 0.1204, 0.4226, 0.2698], ["P", "16b", 0.036, 0.1376, 0.821], ["P", "16b", 0.0416, 0.0611, 0.6375], ["P", "16b", 0.0439, 0.4402, 0.8615], ["P", "16b", 0.0497, 0.3696, 0.5967], ["P", "16b", 0.0798, 0.2482, 0.2149]], "relaxed_in": "r²SCAN", "starting_structure": "a calculated one from the Materials Cloud three-dimensional crystals database, as copied in the data set Massive Atomic Diversity"}, "ground_state": {"method": "r²SCAN", "program": "our DFT code", "energy_above_hull_meV_per_atom": 71, "magnetic_order": "none"}, "notes_on_the_results": {"notes": ["Aligned by the mean electrostatic potential, HSE06's valence-band top lies 0.28 eV below r²SCAN's, and its conduction-band bottom 0.14 eV above r²SCAN's, whose gap is 1.69 eV with the supercell's settings. Unless it is said below, a deep level stays put while those edges move, so its depth changes by that edge's shift.", "The level (+1/−1) takes more than one electron at once (negative U), and there the charge 0 lies 0.56 eV higher by a hydrogen-like estimate.", "At a charge of +1, it has 1 P at 1.44 Å. At a charge of −1, it has 1 P at 1.46 Å.", "H is bonded at −1 as it is at +1, so it isn't a hydride there, and the two electrons are on the host."], "on_the_method": {"known_error": "This sort of defect wasn't checked systematically, but donors' levels deeper than 0.1 eV were 0.4 eV from measured ones on average, and anion vacancies' 0.6 eV; formation energies were 0.5 eV off for Schottky and Frenkel pairs, nearly all in halides, and a like calculation of neutral oxygen vacancies was 0.8 eV off."}}, "run_times": {"this_property": ["Our DFT code, r²SCAN single point (34 atoms, 24 k-points): 27 s on 4 vCPUs (AMD EPYC).", "Our DFT code, HSE06 single point with band energies (34 atoms, 24 k-points, bands at 4 k-points): 5.6 min on 32 vCPUs (AMD EPYC).", "Our DFT code, r²SCAN single point with band energies (34 atoms, 40 k-points, bands at 4 k-points): 17 s on 16 vCPUs (AMD EPYC).", "Our DFT code, r²SCAN DFPT Γ-point phonons, permittivity and Born charges with their ground state (34 atoms, 36 k-points, 243-point k-mesh for the density and further k-points of its own for the field's response): 6.6 min on 16 vCPUs (AMD EPYC).", "pydefect, finite-size charge corrections, 13 runs: 1 to 3 s each on 4 vCPUs (AMD EPYC), summing to 29 s.", "Its runs, timed or not, include those on the perfect crystal, and any on an element, but not those behind its hull of competing phases."]}}